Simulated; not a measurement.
{"formula": "AgPd2O4", "space_group": "C2/m", "property": "relaxed structure and formation energy", "method": {"name": "r²SCAN", "program": "dft", "known_error": "On oxides and halides in our tests, it missed measured formation enthalpies by 0.07 eV per atom and volumes by 1% on average. Its competing phases and elements may have used any of our builds. Put on one zero, their energies agreed within 0.13 meV per atom in nine of ten, but about one magnetic run in fifty ended in another state."}, "notes": ["A learned potential took the relaxation's first steps, and DFT finished it. No distortion of lower symmetry was looked for, except any that an order of spins or orbitals brings, so the crystal may be unstable against one.", "The hull is built from a list of measured and predicted phases of these elements, in the same method. Most of those were relaxed by a learned potential and then loosely by DFT, which in a few left the potential's cell as it was.", "In our tests the cohesive energies of 22 transition metals missed by 0.4 eV per atom on average, and a compound carries its elements' errors in proportion.", "The states at the Fermi level are averaged over about 0.1 eV.", "A label such as O1 counts that element's sites, in the structure's order.", "The formation energy is relative to fcc Ag, fcc Pd (ferromagnetic in r²SCAN, unlike the real metal; the moments lower that metal by about 10 meV per Pd atom) and O₂ molecules.", "Our list of phases has no other structure of this formula, so none was compared.", "Without a U, r²SCAN can turn an insulating oxide or halide with moments into a metal.", "r²SCAN can give a metal moments that are too large, or that the real one lacks, and can choose the wrong order."], "caution": "Some of these results are doubtful; see the notes after them.", "structure": {"cell": {"a": 12.267, "b": 3.066, "c": 5.449, "beta": 68.51}, "sites": [["Ag", "2b", 0, 0.5, 0], ["Pd", "4i", 0.2565, 0, 0.7488], ["O", "4i", 0.1582, 0, 0.1516], ["O", "4i", 0.3356, 0, 0.3339]], "relaxed_in": "r²SCAN", "before_relaxation": {"source": "a calculated one from the Alexandria database", "space_group": "C2/m", "cell": {"a": 12.378, "b": 3.147, "c": 5.471, "beta": 91.1}, "sites": [["Ag", "2a", 0, 0, 0], ["Pd", "4i", 0.2511, 0, 0.744], ["O", "4i", 0.1684, 0, 0.0771], ["O", "4i", 0.3324, 0, 0.418]]}}, "values": {"formation_energy_eV_per_atom": -0.352, "energy_above_hull_meV_per_atom": 123, "cohesive_energy_eV_per_atom": 3.56, "band_gap_eV": 0.0, "states_at_fermi_level_per_eV_per_atom": 0.44, "unenhanced_sommerfeld_coefficient_mJ_per_K2_per_mol_of_atoms": 1.05, "density_g_per_cm3": 6.7, "volume_Å3_per_atom": 13.62, "magnetic_order": "antiferromagnetic", "kind_of_order_is_decided_in_this_method": true, "net_moment_μB_per_formula_unit": 0.0, "dimensions_of_bonding": 3, "is_polar": false, "nearest_neighbours_Å": {"Pd–O": 2.04, "Ag–O": 2.17}, "neighbours": {"Ag": "6 O (2 at 2.17 and 4 at 2.82 Å, the nearest two 180° apart) and 2 Ag at 3.07 Å", "Pd": "6 O at 2.04 to 2.11 Å [PdO₆ octahedron, angles 81 to 102°]", "O1": "3 Pd (2 at 2.04 and 1 at 2.08 Å) and 2 Ag at 2.82 Å", "O2": "3 Pd (2 at 2.05 and 1 at 2.11 Å) and 1 Ag at 2.17 Å"}, "shortest_distances_of_other_pairs_Å": {"Pd–Pd": 3.07, "Ag–Pd": 3.31}, "lowest_mixture_of_other_formulas": [{"formula": "AgPd3O6", "space_group": "Cmmm", "share_of_atoms": 0.714, "formation_energy_eV_per_atom": -0.489, "structure_is_from": "OQMD"}, {"formula": "AgPdO2", "space_group": "P2/m", "share_of_atoms": 0.286, "formation_energy_eV_per_atom": -0.437, "structure_is_from": "the Materials Project"}], "energy_above_that_mixture_meV_per_atom": 123}, "notes_on_the_results": {"notes": ["The crystal's relaxation moved far from the starting structure.", "Through its 6 O, Ag shares edges with 2 Ag and 6 Pd, and corners with 6 Pd. Through its 6 O, Pd shares edges with 3 Ag and 6 Pd, and corners with 3 Ag."]}, "run_times": {"relaxation_and_ground_state": ["The learned potential PET-MAD, first guess at the structure, which DFT may not use (7 atoms): 10 s on 4 vCPUs (AMD EPYC).", "r²SCAN single point, 10 runs (7 atoms): from 18 s (120 k-points, spin-polarised) to 62 s (288 k-points, spin-polarised, light settings) on 4 vCPUs (Intel Xeon), summing to 4.8 min.", "r²SCAN single point, 11 runs (spin-polarised): from 7 s (14 atoms, 135 k-points, light settings) to 49 s (14 atoms, 486 k-points) on 16 vCPUs (Intel Xeon), summing to 3.1 min.", "r²SCAN relaxation, 3 runs (spin-polarised): from 31 s (7 atoms, 432 k-points, 6 steps) to 94 s (14 atoms, 486 k-points, 7 steps) on 16 vCPUs (Intel Xeon), summing to 3.1 min.", "r²SCAN single point with band energies (14 atoms, 486 k-points, bands at 329 k-points, spin-polarised): 60 s on 16 vCPUs (Intel Xeon).", "Together these used 2.2 vCPU-hours."]}}